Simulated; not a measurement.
{"formula": "Ga", "space_group": "Cmce", "property": "surface energy and work function", "of": {"face": "(1 1 0)", "termination": "Ga, with Ga at 0.72 Å beneath it as cut"}, "method": {"name": "r²SCAN on a slab", "program": "dft", "known_error": "In our r²SCAN tests, work functions were 0.2 eV too low on average and up to 0.7 (37 faces of 16 crystals), and five elements' mean surface energies within 21% of measurement; compounds' are untested."}, "notes": ["The surface stress is rough: in our test on one face of a metal, it went from 0.8 to 1.9 N/m with the mesh and the thickness.", "The cut breaks 25.1 Ga–Ga (2.49 to 2.76 Å) bonds per nm², for the two new faces together.", "The slab is bare and stoichiometric. A learned potential (PET-OMat) chose its cut and starting positions, from which r²SCAN relaxed it. A reconstruction may have been missed, and no other thickness was tried."], "caution": "Some of these results are doubtful; see the notes after them.", "structure": {"cell": {"a": 4.463, "b": 7.597, "c": 4.529}, "sites": [["Ga", "8f", 0, 0.1558, 0.0848]], "relaxed_in": "r²SCAN", "starting_structure": "a measured one from the Crystallography Open Database", "slab": {"atoms": 32, "thickness_A": 15.4, "surface_cell": {"a": 4.53, "b": 8.81, "gamma": 90.0}}}, "values": {"surface_energy_J_per_m2": 0.73, "work_function_eV": 4.44, "tensile_surface_stress_averaged_over_directions_N_per_m": 0.6, "outer_atoms_move_out_from_slab_middle_A": {"Ga": {"least": -0.74, "greatest": -0.09}}}, "measured": ["The measured work function is 4.2 eV, on a polycrystal (quoted by Tran et al., arXiv:1902.07811, 2019).", "A measured value depends on the face, and on how clean and flat the surface was.", "Measured on Ga (Cmce): mean surface energy 0.77 J/m² (293 K).", "Measured on Ga (Cmce): mean surface energy 0.767 J/m² (283 to 293 K).", "Measured on Ga (Cmce): work function 4.32 eV (polycrystal, photoelectric effect).", "Measured on Ga (orthorhombic, Cmce): work function 4.2 eV.", "Measured on Ga (Cmce): work function 4.2 eV (metallic)."], "ground_state": {"method": "r²SCAN", "program": "dft", "energy_above_hull_meV_per_atom": 0, "magnetic_order": "none"}, "notes_on_the_results": {"notes": ["Relaxing forms new Ga–Ga bonds of 2.58 Å in place of severed ones, and doubles the face's cell.", "It moves Ga atoms by up to 2.4 Å, so the values are of a face that has rearranged, and may no longer end as it was cut."]}, "run_times": {"this_property": ["The learned potential PET-OMat, first guess at the structure, which DFT may not use (4 atoms): 7 s on 4 vCPUs (AMD EPYC).", "The learned potential PET-OMat, screening and relaxations of candidate slabs, 3 runs (at most 112 atoms): from 45 s (1 face) to 4.9 min (12 faces) on 16 vCPUs, summing to 6.5 min.", "r²SCAN relaxation in a fixed cell, 4 runs (cell with vacuum): from 12 s (12 atoms, 81 k-points, 4 steps) to 94 s (32 atoms, 40 k-points, 7 steps) on 16 vCPUs (AMD EPYC), summing to 2.3 min.", "r²SCAN single point, 4 runs: from 10 s (12 atoms, 169 k-points, cell with vacuum) to 74 s (32 atoms, 84 k-points, cell with vacuum) on 16 vCPUs (AMD EPYC), summing to 2.2 min.", "r²SCAN single point, 3 runs: from 14 s (4 atoms, 2,535 k-points) to 42 s (12 atoms, 169 k-points, cell with vacuum) on 4 vCPUs (AMD EPYC), summing to 85 s.", "Together these used 3.0 vCPU-hours.", "These runs were for 4 cuts of its faces together."]}}